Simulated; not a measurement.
{"step": "cyclo[CH(SiI)CHCHCHCH]* → cyclo[CH(Si)CHCHCHCH]* + I*", "face": "NiSi(010)", "about": "Part of a network of reactions for the thermal atomic layer deposition of NiSi on itself. The slab was cut from the crystal at rev-vdW-DF2's lattice (a = 5.156, b = 3.364, c = 5.600 Å), and is 6.7 Å thick, with its lowest 40% of atoms held and Ni and Si outermost. In rev-vdW-DF2 its surface energy is 16% above that of the lowest face that was tried, (111), at chemical potentials midway between those of the film's equilibria with its two neighbouring solids. In rev-vdW-DF2's tests of this slab with Cl, CO and an adatom, a finer k-mesh than the energies' moved an energy of adsorption by up to 0.01 eV (0.9%), a wider cell (where the site was the same) by 0.05 eV (3.9%), and more held layers by 0.03 eV (2.3%), where the percentages are of those energies' mean size. Large adsorbates in the wide cell also shift the top atoms sideways, by up to 0.5 Å, which those tests don't cover. ", "method": "Plane-wave PAW DFT in our DFT code. rev-vdW-DF2 made the structures and vibrations, from starts that learned potentials proposed, and r²SCAN+rVV10, optB88-vdW and RPBE are single points on those structures. optB88-vdW is close kin to rev-vdW-DF2, so their agreement shows little, and RPBE has no dispersion, so it binds large fragments too weakly. A star marks what is adsorbed. Each fragment is alone in its cell on a clean face, where a film that grows is crowded and rough. Energies are electronic, with no zero-point energy unless they say so. The slab is Ni40Si40, with its lowest 32 atoms held, in a cell of 1.16 nm² by 25 Å, with a dipole correction. Its k-mesh is 2×2 shifted for structures and 3×3 shifted for energies, which are extrapolated from a Gaussian smearing of 0.2 eV. Each energy had a search for lower electronic states. rev-vdW-DF2's also tested for a magnet, and the other methods have spin only where it found one. Wavenumbers are with the slab held still, so by the reduced mass the stretch of a bond to one of its atoms is too low, by up to about half where that atom is much the lighter. Reactants and products are each at their lowest found, and apart, from runs that aren't among those timed here. Atoms count as bonded within 1.22 times the sum of their covalent radii plus 0.1 Å, and hollows of different stacking aren't told apart.", "search": "The learned potential PET-MAD began 18 scans and 40 guesses with the bonds half made, and refined the lowest, which it also tried at 24 other places. Another learned potential climbed from 32 copies of the lowest tops. DFT tried 4 of the lowest paths, and a lower one may exist. Moves between sites and conformers are taken to be faster than the step. One calculator jumped between all these structures, which is the likely cause of any warning on its trajectory's energy.", "known_errors": ["Against 15 barriers of small molecules on Ru, Rh, Ir and NiAl, derived from measurements (three are those of functionals that match molecular beams, one of them RPBE), the mean absolute error was 0.41 eV (46% of the mean size) in rev-vdW-DF2, 0.50 (55%) in r²SCAN+rVV10, 0.35 (39%) in optB88-vdW and 0.16 (18%) in RPBE. On average rev-vdW-DF2 put the 7 from the gas 0.56 eV (77%) too low, the 5 splittings on the surface 0.29 eV (31%) too low and the 3 recombinations 0.28 eV (22%) too high. In rev-vdW-DF2, 29 differences between them of over 0.2 eV (0.87 on average) were 58% off, and 86% had the right sign. So rev-vdW-DF2 missed our pass mark (0.2 eV and 25%, with differences under 50% off and 85% right in sign). RPBE met it. Trends between faces are barely tested. No measured case had a halogen, a precursor or a large ligand, or was on Mo or a silicide.", "A random 162 steps were searched again on PET-MAD alone, about three times as hard and from another seed. In rev-vdW-DF2 its top was over 0.1 eV lower (about 14% of a typical barrier) in 24, and that much higher in 11. Only 10 of the lower ones were converged saddles that lead to the products, and those were at most 0.5 eV lower.", "As a test of the program alone, VASP made r²SCAN+rVV10 single points on the same structures for 1099 steps of smaller fragments without spin. Its barriers differed from our DFT code's by a mean 0.004 eV (0.6% of their mean size), and by at most 0.03."], "outcome": "The top is a saddle that was converged on DFT's forces, with a negative curvature along its mode. DFT relaxations from its two sides gave the structures before and after it. Those could stop at 0.05 eV/Å, so either may be a shelf and no true minimum.", "top_above_the_reactants_eV": {"r²SCAN+rVV10": 0.39, "optB88-vdW": 0.34, "RPBE": 0.47}, "reaction_energy_eV": {"rev-vdW-DF2": -0.1, "r²SCAN+rVV10": -0.14, "optB88-vdW": -0.01, "RPBE": 0.08, "range": "0.22 eV, of values near zero (0.13 eV without RPBE)", "signs": "differ, but only by RPBE's"}, "rates": {"about": "By transition-state theory, at kT/h over the highest in free energy of the top and the two sides, with no tunnelling, diffusion or count of equivalent paths. Where two fragments meet, a constant is per site, and is to be multiplied by both coverages. The adsorbate's atoms vibrate harmonically on a rigid slab, with imaginary modes and those under 50 cm⁻¹ raised to that, which understates the entropy of what is loosely bound.", "°C": [200, 300, 400], "forward": {"rev-vdW-DF2_zero_point_change_to_the_top_eV": -0.03, "rev-vdW-DF2_prefactor_over_the_top_at_300_°C_per_s": "3.0e+12", "log10_rate_constant_per_s": {"rev-vdW-DF2": [10.0, 10.5, 10.8], "r²SCAN+rVV10": [8.6, 9.3, 9.8], "optB88-vdW": [9.1, 9.8, 10.2], "RPBE": [7.7, 8.6, 9.2], "range": [2.3, 1.9, 1.6], "range_without_RPBE": [1.4, 1.2, 1.0]}}, "backward": {"rev-vdW-DF2_zero_point_change_to_the_top_eV": -0.02, "rev-vdW-DF2_prefactor_over_the_top_at_300_°C_per_s": "2.3e+12", "log10_rate_constant_per_s": {"rev-vdW-DF2": [8.7, 9.3, 9.8], "r²SCAN+rVV10": [6.9, 7.9, 8.5], "optB88-vdW": [8.8, 9.4, 9.8], "RPBE": [8.3, 9.1, 9.6], "range": [1.9, 1.5, 1.3], "range_without_RPBE": [1.9, 1.5, 1.3]}}}, "in_rev-vdW-DF2": {"apart": {"cyclo[CH(SiI)CHCHCHCH]*": "Si to 1 Ni and 2 Si; C to 1 Si (×2); C to 1 Ni (×2)", "I*": "I to 1 Ni and 2 Si", "cyclo[CH(Si)CHCHCHCH]*": "Si to 2 Ni and 2 Si; C to 1 Ni (×2); C to 1 Si (×2)"}, "along_the_path": {"before": {"eV_against_the_top_on_the_structures_mesh": -0.06, "parting_I1–Si2_Å": 2.67, "bonded": "I to 1 Si; Si to 1 Ni and 2 Si; C to 1 Si (×2); C to 1 Ni (×2)"}, "top": {"eV_against_the_top_on_the_structures_mesh": 0.0, "parting_I1–Si2_Å": 3.23, "bonded": "I to 1 Ni and 1 Si; Si to 1 Ni and 2 Si; C to 1 Si (×2); C to 1 Ni (×2)"}, "after": {"eV_against_the_top_on_the_structures_mesh": -0.01, "parting_I1–Si2_Å": 3.62, "bonded": "I to 1 Ni and 1 Si; Si to 1 Ni and 2 Si; C to 1 Si (×2); C to 1 Ni (×2)"}}, "at_the_top": {"bonds_to_the_slab_Å": {"I1–Si(s)": [2.68], "I1–Ni(s)": [3.04], "Si2–Ni(s)": [2.29], "Si2–Si(s)": [2.3, 2.92], "C5–Si(s)": [1.92], "C7–Si(s)": [1.99], "C9–Ni(s)": [2.2], "C11–Ni(s)": [2.22]}, "own_bonds_Å": {"Si2–C3": 2.02, "C3–C5": 1.55, "C5–C7": 1.55, "C7–C9": 1.52, "C3–C11": 1.51, "C9–C11": 1.4}, "bader_charge_e": -1.32, "bader_charges_e": {"I1": -0.38, "Si2": 0.75, "C3": -0.51, "C5": -0.59, "C7": -0.54, "C9": -0.12, "C11": -0.12}, "work_function_eV": {"clean": 5.01, "with_it": 4.29}, "d_band_centre_of_the_bonded_atoms_when_clean_eV": -1.77, "largest_move_of_a_slab_atom_Å": 0.31, "wavenumbers_cm-1": "15 42 97 110 165 179 237 267 307 344 375 452 594 618 706 731 769 844 879 898 951 979 994 1012 1048 1082 1124 1198 1202 1282 1385 2897 2913 2957 3057 3079", "structure_Å": "I1 0.00 0.00 2.19; Si2 1.18 2.87 1.29; C3 0.38 4.39 2.35; H4 0.64 4.27 3.42; C5 0.89 5.72 1.75; H6 1.76 6.12 2.30; C7 -0.29 6.72 1.75; H8 -0.24 7.44 2.59; C9 -1.50 5.82 1.93; H10 -2.45 6.24 2.27; C11 -1.12 4.50 2.20; H12 -1.78 3.78 2.68; Si(s) 1.53 0.20 0.00; Ni(s) -1.98 -0.68 -0.02; Si(s) 1.52 5.45 -0.04; Si(s) -0.67 2.82 -0.08; Ni(s) 2.93 1.99 0.09; Si(s) -0.61 7.79 0.10; Ni(s) -2.08 4.60 0.20"}}, "doubts": ["Some of these results are doubtful; see the notes after them."], "notes_on_the_results": {"doubts": ["On a rigid slab the saddle has no imaginary mode, so its lowest one is left out of the rates."]}, "run_times": ["a search for a fragment's poses with the learned potential PET-MAD (92 atoms): 705 s on 16 vCPUs (AMD EPYC).", "a search for a step's saddles with the learned potential PET-MAD (92 atoms): 756 s on 16 vCPUs (Intel Xeon).", "rev-vdW-DF2 search for a saddle and its ends in our DFT code, with the learned potential PET-MAD choosing the steps, 2 runs (92 atoms): 580 to 1,371 s each on 16 vCPUs (Intel Xeon).", "rev-vdW-DF2 relaxation of a slab in our DFT code (80 atoms): 40 s on 16 vCPUs (Intel Xeon).", "rev-vdW-DF2 single point on a slab in our DFT code, with a search for lower electronic states, 3 runs (80 to 92 atoms): 38 to 545 s each on 16 vCPUs (AMD EPYC, Intel Xeon).", "r²SCAN+rVV10 single point on a slab in our DFT code, with a search for lower electronic states, 2 runs (80 to 92 atoms): 477 to 485 s each on 16 vCPUs (Intel Xeon).", "optB88-vdW single point on a slab in our DFT code, with a search for lower electronic states, 2 runs (80 to 92 atoms): 35 to 72 s each on 16 vCPUs (AMD EPYC).", "RPBE single point on a slab in our DFT code, with a search for lower electronic states, 2 runs (80 to 92 atoms): 28 to 52 s each on 16 vCPUs (AMD EPYC, Intel Xeon).", "searches for saddles and their ends with a learned potential, and not DFT (92 atoms): 18 s on one shared H100.", "rev-vdW-DF2 force constants of an adsorbate by finite differences in our DFT code, 2 runs (92 atoms): 770 to 1,844 s each on 16 vCPUs (AMD EPYC, Intel Xeon)."]}